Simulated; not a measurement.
{"formula": "Au5Zn7", "space_group": "C2/m", "property": "relaxed structure and formation energy", "method": {"name": "r²SCAN", "program": "our DFT code", "known_error": "On alloys and other crystals with few anions or none in our tests, it missed measured formation enthalpies by 0.05 eV per atom and volumes by 1.5% on average. Its competing phases and elements may have used any of our builds. Put on one zero, their energies agreed within 0.13 meV per atom in nine of ten, but about one magnetic run in fifty ended in another state."}, "notes": ["A learned potential took the relaxation's first steps, and DFT finished it. No distortion of lower symmetry was looked for, except any that an order of spins or orbitals brings, so the crystal may be unstable against one.", "The values with spin–orbit coupling rest on a further run, with no atom moved. All the others leave it out. In our tests on six compounds, our DFT code and VASP differed by 0.01 eV per atom on average in the coupling's effect on the formation energy.", "The hull is built from a list of measured and predicted phases of these elements, in the same method. Most of those were relaxed by a learned potential and then loosely by DFT, which in a few left the potential's cell as it was.", "In our tests the cohesive energies of 22 transition metals missed by 0.4 eV per atom on average, and a compound carries its elements' errors in proportion.", "The states at the Fermi level are averaged over about 0.1 eV.", "A label such as Au1 counts that element's sites, in the structure's order.", "The formation energy is relative to fcc Au and hcp Zn.", "Our list of phases has no other structure of this formula, so none was compared."], "values": {"formation_energy_eV_per_atom": -0.172, "energy_above_hull_meV_per_atom": 43, "cohesive_energy_eV_per_atom": 2.46, "band_gap_eV": 0.0, "states_at_fermi_level_per_eV_per_atom": 0.25, "unenhanced_sommerfeld_coefficient_mJ_per_K2_per_mol_of_atoms": 0.6, "density_g_per_cm3": 12.07, "volume_Å3_per_atom": 16.54, "magnetic_order": "none", "formation_energy_with_spin_orbit_eV_per_atom": -0.183, "band_gap_with_spin_orbit_eV": 0.0, "states_at_fermi_level_with_spin_orbit_per_eV_per_atom": 0.25, "dimensions_of_bonding": 3, "is_polar": false, "nearest_neighbours_Å": {"Au–Zn": 2.56}, "neighbours": {"Au1": "8 Zn (2 at 2.68, 2 at 2.72 and 4 at 2.74 Å) and 2 Au at 2.95 Å", "Au2 and Au3": "8 Zn at 2.56 to 2.84 Å and 1 Au at 2.87 to 2.95 Å", "Zn1": "6 Au (4 at 2.68 and 2 at 2.71 Å) and 6 Zn (2 at 2.88 and 4 at 3.25 Å)", "Zn2": "5 Au (1 at 2.56 and 4 at 2.68 Å) and 5 Zn (2 at 2.70, 1 at 2.85 and 2 at 3.13 Å)", "Zn3": "5 Au (1 at 2.65, 2 at 2.69 and 2 at 2.73 Å) and 5 Zn (2 at 2.70, 1 at 2.88 and 2 at 3.25 Å)", "Zn4": "7 Au at 2.64 to 2.84 Å and 4 Zn (1 at 2.85, 1 at 3.06 and 2 at 3.13 Å)"}, "lowest_mixture_of_other_formulas": [{"formula": "AuZn", "space_group": "P2_13", "share_of_atoms": 0.667, "formation_energy_eV_per_atom": -0.232, "structure_is_by_analogy": true}, {"formula": "AuZn3", "space_group": "Pm-3n", "share_of_atoms": 0.333, "formation_energy_eV_per_atom": -0.18, "structure_is_from": "the Materials Project"}], "energy_above_that_mixture_meV_per_atom": 43}, "structure": {"cell": {"a": 7.36, "b": 4.534, "c": 12.213, "beta": 103.14}, "sites": [["Au", "2a", 0, 0, 0], ["Au", "4i", 0.2579, 0, 0.8468], ["Au", "4i", 0.3193, 0, 0.4247], ["Zn", "2c", 0, 0, 0.5], ["Zn", "4i", 0.1144, 0, 0.2247], ["Zn", "4i", 0.3609, 0, 0.6527], ["Zn", "4i", 0.3754, 0, 0.0848]], "relaxed_in": "r²SCAN", "before_relaxation": {"source": "a calculated one from the Alexandria database", "space_group": "C2/m", "cell": {"a": 7.404, "b": 4.6, "c": 12.503, "beta": 103.27}, "sites": [["Au", "2a", 0, 0, 0], ["Au", "4i", 0.2607, 0, 0.8467], ["Au", "4i", 0.3179, 0, 0.4248], ["Zn", "2c", 0, 0, 0.5], ["Zn", "4i", 0.1139, 0, 0.2259], ["Zn", "4i", 0.3644, 0, 0.6545], ["Zn", "4i", 0.3722, 0, 0.0828]]}}, "notes_on_the_results": {"notes": ["The AuZn in the mixture lies 10 meV per atom below a measured form, which is in space group Pm-3m (COD 1510322).", "The relaxed crystal is itself among the listed phases, one from Alexandria.", "No lower state came from starting with parallel spins."]}, "run_times": {"relaxation_and_ground_state": ["The learned potential PET-MAD, first guess at the structure, which DFT may not use (12 atoms): 14 s on 4 vCPUs (AMD EPYC).", "Our DFT code, r²SCAN single point, 2 runs (12 atoms): 13 s (160 k-points, light settings) and 17 s (50 k-points, spin-polarised) on 4 vCPUs (AMD EPYC).", "Our DFT code, r²SCAN single point, 3 runs (12 atoms): from 10 s (160 k-points, spin-polarised, light settings) to 16 s (484 k-points) on 16 vCPUs (AMD EPYC), summing to 36 s.", "Our DFT code, r²SCAN relaxation, 2 runs (12 atoms): 17 s (200 k-points, 6 steps) and 29 s (484 k-points, 5 steps) on 16 vCPUs (AMD EPYC).", "Our DFT code, r²SCAN single point with band energies (12 atoms, 243 k-points, bands at 338 k-points): 24 s on 16 vCPUs (AMD EPYC).", "Our DFT code, r²SCAN single point with density of states (12 atoms, 98 k-points, 784-point k-mesh for the density of states): 16 s on 16 vCPUs (AMD EPYC).", "Our DFT code, r²SCAN+SOC single point with density of states (12 atoms, 98 k-points, 784-point k-mesh for the density of states): 52 s on 16 vCPUs (AMD EPYC).", "Together these used 49 vCPU-minutes."]}}